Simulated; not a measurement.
{"formula": "BaInGa", "space_group": "C2/m", "property": "surface energy and work function", "of": {"face": "(0 1 0)", "termination": "BaInGa, with BaInGa at 2.54 Å beneath it as cut"}, "method": {"name": "r²SCAN on a slab", "program": "dft", "known_error": "In our r²SCAN tests, work functions were 0.2 eV too low on average and up to 0.7 (37 faces of 16 crystals), and five elements' mean surface energies within 21% of measurement; compounds' are untested."}, "notes": ["The surface stress is rough: in our test on one face of a metal, it went from 0.8 to 1.9 N/m with the mesh and the thickness.", "The cut breaks 11.6 Ba–Ga (3.42 to 3.76 Å), 11.6 Ba–In (3.44 to 3.87 Å), 5.8 In–Ga (2.95 Å) and 2.9 Ba–Ba (4.09 Å) bonds per nm², for the two new faces together.", "The slab is bare and stoichiometric. A learned potential (PET-OMat) chose its cut and starting positions, from which r²SCAN relaxed it. A reconstruction may have been missed, and no other thickness was tried."], "values": {"surface_energy_J_per_m2": 0.71, "work_function_eV": 3.07, "tensile_surface_stress_averaged_over_directions_N_per_m": 0.9, "outer_atoms_move_out_from_slab_middle_A": {"Ba": 0.18, "In": -0.03, "Ga": -0.09}}, "structure": {"cell": {"a": 11.696, "b": 5.072, "c": 8.232, "beta": 134.1}, "sites": [["Ba", "4i", 0.2497, 0, 0.3045], ["In", "4i", 0.0785, 0, 0.7462], ["Ga", "4i", 0.4325, 0, 0.0827]], "relaxed_in": "r²SCAN", "starting_structure": "a calculated one from the Materials Project", "slab": {"atoms": 30, "thickness_A": 12.7, "surface_cell": {"a": 8.23, "b": 8.4, "gamma": 89.4}}}, "ground_state": {"method": "r²SCAN", "program": "dft", "energy_above_hull_meV_per_atom": 34, "magnetic_order": "none"}, "run_times": {"this_property": ["The learned potential PET-OMat, first guess at the structure, which DFT may not use (6 atoms): 8 s on 4 vCPUs (AMD EPYC).", "The learned potential PET-OMat, screening and relaxations of candidate slabs, 3 runs (at most 112 atoms): from 21 s (1 face) to 2.3 min (14 faces) on 16 vCPUs, summing to 3.6 min.", "r²SCAN relaxation in a fixed cell, 3 runs (cell with vacuum): from 34 s (18 atoms, 64 k-points, 4 steps) to 42 s (18 atoms, 64 k-points, 5 steps) on 16 vCPUs (Intel Xeon), summing to 1.9 min.", "r²SCAN single point, 6 runs: from 23 s (6 atoms, 11×11×11 k-mesh) to 72 s (30 atoms, 49 k-points, cell with vacuum) on 16 vCPUs (Intel Xeon), summing to 4.7 min.", "Together these used 2.7 vCPU-hours.", "These runs were for 3 cuts of its faces together."]}}